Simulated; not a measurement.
{"formula": "RbIn5S8", "space_group": "C2/m", "property": "band gap", "method": {"name": "HSE06, without phonons or spin–orbit coupling, but for the values that name the coupling", "program": "dft", "known_error": "In our tests on 150 semiconductors to which it gave 1 to 4 eV, HSE06 missed the measured gap by 0.3 eV on average, and was up to about 1 eV too narrow in ionic ones."}, "notes": ["HSE06's band edges were sought on its k-mesh, at points where the ground state's bands lie at or near their edges, and where its own levels pointed to a narrower gap. So a place that symmetry doesn't fix is usually taken from those bands, and is only rough.", "Coordinates of k are in the reciprocal axes of the conventional cell."], "values": {"band_gap_eV": 2.33, "gap_type": "indirect", "valence_top_at": "near k = (0.96, 0.24, −0.02)", "conduction_bottom_at": "Γ", "least_direct_gap_eV": 2.45, "least_direct_gap_at": "Γ", "band_gap_with_spin_orbit_eV": 2.33}, "structure": {"cell": {"a": 19.122, "b": 3.883, "c": 9.346, "beta": 103.11}, "sites": [["Rb", "2a", 0, 0, 0], ["In", "2d", 0, 0.5, 0.5], ["In", "4i", 0.1484, 0, 0.4224], ["In", "4i", 0.2111, 0, 0.8389], ["S", "4i", 0.0837, 0, 0.6313], ["S", "4i", 0.2634, 0, 0.3469], ["S", "4i", 0.3345, 0, 0.0209], ["S", "4i", 0.4264, 0, 0.705]], "relaxed_in": "r²SCAN", "starting_structure": "a calculated one from the Materials Project"}, "ground_state": {"method": "r²SCAN", "program": "dft", "energy_above_hull_meV_per_atom": 0, "band_gap_eV": 1.93, "magnetic_order": "none"}, "notes_on_the_results": {"notes": ["Spin–orbit coupling doesn't change the gap in r²SCAN on this structure, and so is taken not to change HSE06's."]}, "run_times": {"this_property": ["HSE06 single point with band energies (14 atoms, 36 k-points, bands at 4 k-points): 32 s on 16 vCPUs (AMD EPYC).", "r²SCAN+SOC single point with band energies (14 atoms, 24 k-points, with a search for the band edges over many further k-points): 18 s on 16 vCPUs (AMD EPYC).", "Together these used 13 vCPU-minutes.", "Of these, the runs added for a study of the band edges with spin–orbit coupling (methods run: r²SCAN+SOC) used 4.8 vCPU-minutes.", "A calculation may also rest on runs that weren't added for it."]}}